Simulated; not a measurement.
{"material": "Pt₃In on AlN(000-1)", "family": "contacts to nitride semiconductors", "design": {"semiconductor": "AlN", "face": "(000-1)", "contact": "Pt3In"}, "name": "Pt₃In on AlN(000-1)", "semiconductor": "AlN", "semiconductor_face": "(000-1)", "contact": "Pt3In", "contact_structure": "relaxed from COD 9009698", "contact_space_group": "Pm-3m", "spin": "none, so any magnetic order is left out", "terminating_element": null, "segregated_element": null, "method": "Periodic cells of alternating semiconductor and contact, each with two interfaces and its own orientation of the contact, which takes the strain. The learned potential PET-MAD chose each cell's endings and arrangement. Our DFT code then relaxed all but the semiconductor's middle in r²SCAN (PAW, 480 eV). A barrier joins r²SCAN's Fermi level to the bulk's HSE06 band edges through the electrostatic potential in that middle, with spin–orbit coupling in the valence edge. It is the named face's, and the interface energy is the mean of that face's and the opposite one's. The interface energy is against the bulk semiconductor and the strained contact, whose strain energy is the learned potential's, at the chemical potentials given, which are in the middle of any range that is left free, and against the pure element for any added atoms. That with no reservoir has each cell at the potentials that favour it least, of those that the two crystals allow. A relaxation has settled once its forces are under 0.12 eV/Å and the next step promises under 0.03 eV, or once they are under 0.35 eV/Å and two steps have gained under 0.03 eV.", "check_against_measurements": {"summary": "This method failed its comparison with measurements on such contacts. Against published electron barriers of 13 contacts on GaN and AlN, it was 1.16 eV off (root mean square), though studies of n-type and p-type layers differ by more than that among themselves. Within one study, the difference between two contacts was 1.00 eV off, which is worse than the 0.42 eV of predicting none. AlGaN₂, BN, most compounds and interface energies are unchecked. That comparison came before the search was made to favour stoichiometric faces, and a rerun of most of its cases was still worse than predicting none. The calculated gaps of GaN and AlN are 3.15 and 5.61 eV, against a measured 3.43 (Liu et al., MRS Proceedings) and 6.02 (Physical Review B 82, 075208, 2010). So these values are this method's, and aren't known to be a real contact's.", "properties": {}}, "notes": ["with one cell, the barrier is that of the arrangement found, and another search could give a different one", "on this polar face the barrier is rough, as the potential's slope in the semiconductor's middle is followed in a straight line to the face", "every interface is clean and at 0 K; the search lets the outer 3 to 4 Å of each crystal mix, which for a reactive metal can take up most or all of the contact, as that may be only 11 Å thick", "the search is short and can miss the lowest arrangement, and the barriers have no image lowering or band bending", "the k-mesh is shifted to leave out the zone's centre, so states at a band's very edge aren't sampled; a negative barrier means that the Fermi level lies in the band, and its size is rough", "VASP supplied the band edges' small steps from the k-mesh to the true extrema, and the spin–orbit shift", "in choosing the cells, any more or less N than a stoichiometric face has was priced at whichever end of the semiconductor's range of chemical potentials favours it least", "the search could add or remove outer atoms, so the element that meets the contact needn't be the one that usually ends this face"], "electron_barrier_eV": 3.74, "hole_barrier_eV": 1.87, "hse06_band_gap_eV": 5.61, "interface_energy_J_per_m2": 1.68, "interface_energy_with_no_reservoir_J_per_m2": 1.71, "values_are": "means over the cells", "cells_without_a_result": 0, "barrier_standard_error_eV": 0.27, "barrier_standard_error_is": "from the 0.27 eV by which such a contact's cells usually scatter", "chemical_potentials_against_the_elements_eV": {"Al": -1.63, "N": -1.63, "Pt": -0.29, "In": -0.87}, "cells": [{"contact_face": "(100)", "contact_strains_percent": [-1.5, -5.2], "area_angstrom2": 75.2, "formula": "Al81In20N81Pt59", "electron_barrier_eV": 3.74, "hole_barrier_eV": 1.87, "interface_energy_J_per_m2": 1.68, "rough_electron_barrier_at_the_opposite_face_eV": 3.36, "k_mesh": [6, 2, 1], "largest_force_eV_per_angstrom": 0.041, "relaxation_settled": true, "thickest_mixed_layer_angstrom": 0.0, "contact_atoms": 79, "contact_atoms_over_3.6_angstrom_from_the_semiconductors": 60, "structure_from_the_learned_potential": {"lattice_angstrom": [[4.659, 2.69, 0.0], [-9.318, 10.759, 0.0], [-0.205, -1.227, 39.558]], "species": ["Pt", "Pt", "Pt", "Pt", "Pt", "In", "In", "In", "In", "In", "Pt", "Pt", "Pt", "Pt", "Pt", "Pt", "Pt", "Pt", "Pt", "Pt", "Al", "Al", "Al", "Al", "Al", "Al", "Al", "Al", "Al", "N", "N", "N", "N", "N", "N", "N", "N", "N", "Al", "Al", "Al", "Al", "Al", "Al", "Al", "Al", "Al", "N", "N", "N", "N", "N", "N", "N", "N", "N", "Al", "Al", "Al", "Al", "Al", "Al", "Al", "Al", "Al", "N", "N", "N", "N", "N", "N", "N", "N", "N", "Al", "Al", "Al", "Al", "Al", "Al", "Al", "Al", "Al", "N", "N", "N", "N", "N", "N", "N", "N", "N", "Al", "Al", "Al", "Al", "Al", "Al", "Al", "Al", "Al", "N", "N", "N", "N", "N", "N", "N", "N", "N", "Al", "Al", "Al", "Al", "Al", "Al", "Al", "Al", "Al", "N", "N", "N", "N", "N", "N", "N", "N", "N", "Al", "Al", "Al", "Al", "Al", "Al", "Al", "Al", "Al", "N", "N", "N", "N", "N", "N", "N", "N", "N", "Al", "Al", "Al", "Al", "Al", "Al", "Al", "Al", "Al", "N", "N", "N", "N", "N", "N", "N", "N", "N", "Al", "Al", "Al", "Al", "Al", "Al", "Al", "Al", "Al", "N", "N", "N", "N", "N", "N", "N", "N", "N", "In", "In", "Pt", "Pt", "In", "In", "Pt", "Pt", "In", "Pt", "Pt", "Pt", "Pt", "Pt", "Pt", "Pt", "Pt", "Pt", "Pt", "In", "In", "In", "In", "In", "Pt", "Pt", "Pt", "Pt", "Pt", "Pt", "Pt", "Pt", "Pt", "Pt", "Pt", "Pt", "Pt", "Pt", "Pt", "In", "In", "In", "In", "In", "Pt", "Pt", "Pt", "Pt", "Pt", "Pt", "Pt", "Pt", "Pt", "Pt", "Pt", "Pt", "Pt", "Pt", "Pt"], "cartesian_positions_angstrom": [[-1.523, 7.724, -14.662], [1.26, 2.906, -14.662], [-4.298, 12.568, -14.639], [-5.252, 8.839, -14.639], [-2.456, 3.973, -14.621], [-0.122, 5.321, -14.622], [-6.647, 11.256, -14.618], [-2.903, 10.151, -14.619], [-1.061, 1.54, -14.589], [-3.866, 6.396, -14.588], [-2.029, 5.821, -12.533], [-0.64, 3.415, -12.532], [-3.419, 8.231, -12.54], [0.754, 1.007, -12.539], [3.095, 2.31, -12.519], [-5.78, 6.917, -12.519], [-4.784, 10.669, -12.511], [-7.136, 9.365, -12.51], [1.678, 4.736, -12.486], [0.275, 7.17, -12.485], [0.023, 5.392, -10.377], [-1.538, 8.076, -10.366], [1.566, 2.698, -10.365], [-3.108, 10.763, -10.322], [-6.21, 10.754, -10.32], [4.646, 2.682, -10.296], [-4.671, 8.061, -10.295], [-1.576, 2.681, -10.269], [-3.124, 5.363, -10.269], [-1.54, 6.279, -9.705], [0.009, 3.594, -9.705], [-3.098, 8.974, -9.691], [-7.753, 11.657, -9.691], [-4.659, 11.657, -9.667], [-6.21, 8.964, -9.667], [3.106, 3.588, -9.66], [-4.656, 6.275, -9.661], [1.55, 6.274, -9.643], [-1.549, 6.277, -7.775], [0.002, 3.59, -7.774], [-3.102, 8.965, -7.769], [1.554, 0.9, -7.768], [-4.659, 11.653, -7.755], [3.104, 3.583, -7.754], [-4.662, 6.277, -7.754], [-6.215, 8.967, -7.755], [1.548, 6.274, -7.744], [-1.555, 8.066, -7.176], [1.548, 2.69, -7.176], [-9.315, 10.759, -7.176], [-1.548, 2.69, -7.176], [-3.103, 5.383, -7.176], [-4.657, 8.072, -7.176], [-0.006, 5.376, -7.173], [-6.215, 10.761, -7.173], [-3.106, 10.755, -7.172], [-6.213, 10.76, -5.27], [-4.658, 8.07, -5.272], [-3.105, 10.757, -5.27], [-3.104, 5.381, -5.272], [-1.553, 8.068, -5.272], [-1.55, 2.69, -5.272], [-0.002, 5.378, -5.27], [0.002, -0.0, -5.272], [1.551, 2.69, -5.272], [1.552, 0.897, -4.681], [-6.212, 8.966, -4.682], [-4.659, 11.655, -4.682], [-4.659, 6.276, -4.684], [-3.106, 8.964, -4.681], [-3.106, 3.586, -4.685], [-1.553, 6.276, -4.68], [3.106, 3.585, -4.684], [-0.0, 3.586, -4.68], [1.553, 0.897, -2.781], [-6.212, 8.966, -2.781], [-4.659, 11.656, -2.781], [-4.659, 6.276, -2.781], [-3.106, 8.966, -2.781], [-3.106, 3.586, -2.781], [-1.553, 6.276, -2.781], [3.106, 3.586, -2.781], [0.0, 3.586, -2.781], [-6.212, 10.759, -2.193], [-4.659, 8.069, -2.193], [-3.106, 10.759, -2.193], [-3.106, 5.38, -2.193], [-1.553, 8.069, -2.193], [-1.553, 2.69, -2.193], [0.0, 5.38, -2.193], [0.0, 0.0, -2.193], [1.553, 2.69, -2.193], [-6.212, 10.759, -0.294], [-4.659, 8.069, -0.294], [-3.106, 10.759, -0.294], [-3.106, 5.38, -0.294], [-1.553, 8.069, -0.294], [-1.553, 2.69, -0.294], [0.0, 5.38, -0.294], [0.0, 0.0, -0.294], [1.553, 2.69, -0.294], [1.553, 0.897, 0.294], [-6.212, 8.966, 0.294], [-4.659, 11.656, 0.294], [-4.659, 6.276, 0.294], [-3.106, 8.966, 0.294], [-3.106, 3.586, 0.294], [-1.553, 6.276, 0.294], [3.106, 3.586, 0.294], [0.0, 3.586, 0.294], [1.553, 0.897, 2.193], [-6.212, 8.966, 2.193], [-4.659, 11.656, 2.193], [-4.659, 6.276, 2.193], [-3.106, 8.966, 2.193], [-3.106, 3.586, 2.193], [-1.553, 6.276, 2.193], [3.106, 3.586, 2.193], [0.0, 3.586, 2.193], [-6.212, 10.759, 2.781], [-4.659, 8.069, 2.781], [-3.106, 10.759, 2.781], [-3.106, 5.38, 2.781], [-1.553, 8.069, 2.781], [-1.553, 2.69, 2.781], [0.0, 5.38, 2.781], [0.0, 0.0, 2.781], [1.553, 2.69, 2.781], [-6.21, 10.757, 4.683], [-4.659, 8.069, 4.684], [-3.103, 10.757, 4.682], [-3.107, 5.381, 4.683], [-1.553, 8.072, 4.682], [-1.551, 2.69, 4.682], [0.0, 5.381, 4.68], [0.002, -0.001, 4.68], [1.554, 2.69, 4.681], [1.554, 0.895, 5.266], [-6.212, 8.962, 5.282], [-4.655, 11.652, 5.269], [-4.661, 6.278, 5.282], [-3.108, 8.964, 5.278], [-3.106, 3.587, 5.266], [-1.554, 6.28, 5.268], [3.109, 3.585, 5.267], [0.001, 3.589, 5.267], [-1.552, 6.283, 7.166], [-4.653, 11.652, 7.167], [1.553, 0.9, 7.165], [-3.103, 3.584, 7.165], [3.11, 3.582, 7.169], [-0.002, 3.591, 7.169], [-3.11, 8.963, 7.18], [-6.212, 8.963, 7.188], [-4.661, 6.277, 7.188], [-1.551, 2.686, 7.746], [1.551, 2.693, 7.746], [-3.1, 5.379, 7.754], [-6.21, 10.764, 7.755], [-4.651, 13.44, 7.753], [-0.003, 5.39, 7.753], [-1.56, 8.073, 7.779], [-3.106, 10.75, 7.779], [-4.658, 8.069, 7.793], [-3.079, 5.37, 9.649], [-6.205, 10.783, 9.65], [-1.546, 2.677, 9.651], [1.546, 2.698, 9.652], [-9.303, 10.75, 9.658], [0.001, 5.392, 9.659], [-3.111, 10.754, 9.686], [-1.558, 8.063, 9.685], [-4.663, 8.065, 9.7], [1.549, 0.913, 10.194], [-3.091, 3.57, 10.193], [3.112, 3.575, 10.188], [-0.005, 3.594, 10.19], [-6.218, 8.978, 10.225], [-4.65, 6.261, 10.224], [-4.652, 11.648, 10.238], [-1.554, 6.282, 10.238], [-3.108, 8.962, 10.294], [-4.379, 5.712, 12.306], [-6.558, 9.487, 12.309], [1.654, 6.087, 12.316], [1.441, 1.079, 12.321], [3.272, 3.264, 12.336], [-0.195, 3.886, 12.341], [-4.668, 11.622, 12.395], [-1.59, 6.287, 12.396], [-3.124, 8.944, 12.484], [1.541, 3.558, 14.402], [-0.792, 2.222, 14.403], [-4.977, 9.488, 14.459], [-3.578, 7.063, 14.463], [-2.668, 10.823, 14.467], [-1.268, 8.395, 14.47], [0.137, 5.987, 14.561], [-8.71, 10.551, 14.564], [-2.192, 4.652, 14.567], [-6.371, 11.893, 14.569], [3.396, 3.04, 16.57], [-6.837, 10.006, 16.588], [-4.058, 5.19, 16.588], [-0.314, 4.086, 16.568], [-3.121, 8.941, 16.572], [1.068, 1.69, 16.58], [-4.516, 11.365, 16.624], [-1.72, 6.519, 16.623], [2.012, 5.435, 16.578], [-5.45, 7.596, 16.56], [-8.709, 10.56, 18.678], [-4.98, 9.474, 18.672], [-2.184, 4.631, 18.676], [1.541, 3.56, 18.665], [-1.256, 8.405, 18.674], [-0.788, 2.216, 18.666], [-6.382, 11.904, 18.678], [-3.586, 7.06, 18.674], [0.147, 5.977, 18.677], [-2.648, 10.82, 18.673], [3.406, 3.024, 20.757], [-6.843, 10.02, 20.757], [-4.047, 5.174, 20.755], [-0.322, 4.098, 20.759], [-3.114, 8.94, 20.761], [1.076, 1.685, 20.762], [-4.512, 11.361, 20.757], [-1.717, 6.521, 20.76], [2.008, 5.44, 20.757], [-5.445, 7.597, 20.76], [-8.708, 10.552, 22.841], [-4.975, 9.48, 22.842], [-2.187, 4.631, 22.839], [1.544, 3.562, 22.852], [-1.25, 8.4, 22.851], [-0.79, 2.213, 22.84], [-6.374, 11.899, 22.85], [-3.583, 7.053, 22.842], [0.149, 5.979, 22.852], [-2.645, 10.824, 22.842]]}, "structure_relaxed_in_r2scan": {"lattice_angstrom": [[4.659, 2.69, 0.0], [-9.318, 10.759, 0.0], [-0.196, -1.217, 39.616]], "species": ["Pt", "Pt", "Pt", "Pt", "Pt", "In", "In", "In", "In", "In", "Pt", "Pt", "Pt", "Pt", "Pt", "Pt", "Pt", "Pt", "Pt", "Pt", "Al", "Al", "Al", "Al", "Al", "Al", "Al", "Al", "Al", "N", "N", "N", "N", "N", "N", "N", "N", "N", "Al", "Al", "Al", "Al", "Al", "Al", "Al", "Al", "Al", "N", "N", "N", "N", "N", "N", "N", "N", "N", "Al", "Al", "Al", "Al", "Al", "Al", "Al", "Al", "Al", "N", "N", "N", "N", "N", "N", "N", "N", "N", "Al", "Al", "Al", "Al", "Al", "Al", "Al", "Al", "Al", "N", "N", "N", "N", "N", "N", "N", "N", "N", "Al", "Al", "Al", "Al", "Al", "Al", "Al", "Al", "Al", "N", "N", "N", "N", "N", "N", "N", "N", "N", "Al", "Al", "Al", "Al", "Al", "Al", "Al", "Al", "Al", "N", "N", "N", "N", "N", "N", "N", "N", "N", "Al", "Al", "Al", "Al", "Al", "Al", "Al", "Al", "Al", "N", "N", "N", "N", "N", "N", "N", "N", "N", "Al", "Al", "Al", "Al", "Al", "Al", "Al", "Al", "Al", "N", "N", "N", "N", "N", "N", "N", "N", "N", "Al", "Al", "Al", "Al", "Al", "Al", "Al", "Al", "Al", "N", "N", "N", "N", "N", "N", "N", "N", "N", "In", "In", "Pt", "Pt", "In", "In", "Pt", "Pt", "In", "Pt", "Pt", "Pt", "Pt", "Pt", "Pt", "Pt", "Pt", "Pt", "Pt", "In", "In", "In", "In", "In", "Pt", "Pt", "Pt", "Pt", "Pt", "Pt", "Pt", "Pt", "Pt", "Pt", "Pt", "Pt", "Pt", "Pt", "Pt", "In", "In", "In", "In", "In", "Pt", "Pt", "Pt", "Pt", "Pt", "Pt", "Pt", "Pt", "Pt", "Pt", "Pt", "Pt", "Pt", "Pt", "Pt"], "cartesian_positions_angstrom": [[-1.516, 7.721, -14.623], [1.262, 2.905, -14.628], [-4.306, 12.555, -14.604], [-5.266, 8.833, -14.611], [-2.474, 3.962, -14.582], [-0.14, 5.307, -14.661], [-6.659, 11.247, -14.663], [-2.915, 10.139, -14.665], [-1.063, 1.532, -14.646], [-3.869, 6.396, -14.645], [-2.07, 5.81, -12.551], [-0.673, 3.378, -12.548], [-3.445, 8.219, -12.556], [0.732, 0.99, -12.559], [3.072, 2.303, -12.526], [-5.798, 6.901, -12.531], [-4.823, 10.654, -12.52], [-7.168, 9.336, -12.513], [1.643, 4.72, -12.483], [0.248, 7.147, -12.476], [0.042, 5.405, -10.348], [-1.522, 8.083, -10.353], [1.579, 2.71, -10.351], [-3.104, 10.778, -10.301], [-6.196, 10.752, -10.3], [4.653, 2.688, -10.291], [-4.665, 8.066, -10.289], [-1.574, 2.693, -10.255], [-3.114, 5.361, -10.255], [-1.534, 6.285, -9.693], [0.016, 3.6, -9.693], [-3.091, 8.982, -9.69], [-7.744, 11.662, -9.689], [-4.653, 11.668, -9.648], [-6.199, 8.966, -9.647], [3.12, 3.6, -9.65], [-4.641, 6.282, -9.65], [1.564, 6.283, -9.614], [-1.545, 6.279, -7.774], [0.006, 3.593, -7.774], [-3.099, 8.967, -7.774], [1.557, 0.903, -7.773], [-4.656, 11.656, -7.751], [3.11, 3.587, -7.755], [-4.657, 6.28, -7.755], [-6.211, 8.969, -7.75], [1.553, 6.277, -7.734], [-1.551, 8.069, -7.176], [1.553, 2.692, -7.176], [-9.31, 10.763, -7.172], [-1.543, 2.692, -7.169], [-3.099, 5.388, -7.169], [-4.652, 8.075, -7.172], [-0.003, 5.378, -7.167], [-6.214, 10.764, -7.169], [-3.103, 10.755, -7.17], [-6.213, 10.761, -5.269], [-4.656, 8.072, -5.271], [-3.105, 10.757, -5.269], [-3.103, 5.384, -5.269], [-1.552, 8.069, -5.272], [-1.548, 2.691, -5.269], [-0.002, 5.379, -5.268], [0.004, 0.002, -5.27], [1.553, 2.691, -5.272], [1.554, 0.899, -4.681], [-6.211, 8.967, -4.683], [-4.658, 11.656, -4.683], [-4.658, 6.278, -4.684], [-3.104, 8.966, -4.681], [-3.105, 3.587, -4.685], [-1.551, 6.278, -4.679], [3.107, 3.586, -4.684], [0.002, 3.587, -4.68], [1.553, 0.897, -2.781], [-6.212, 8.966, -2.781], [-4.659, 11.656, -2.781], [-4.659, 6.276, -2.781], [-3.106, 8.966, -2.781], [-3.106, 3.586, -2.781], [-1.553, 6.276, -2.781], [3.106, 3.586, -2.781], [0.0, 3.586, -2.781], [-6.212, 10.759, -2.193], [-4.659, 8.069, -2.193], [-3.106, 10.759, -2.193], [-3.106, 5.38, -2.193], [-1.553, 8.069, -2.193], [-1.553, 2.69, -2.193], [0.0, 5.38, -2.193], [0.0, 0.0, -2.193], [1.553, 2.69, -2.193], [-6.212, 10.759, -0.294], [-4.659, 8.069, -0.294], [-3.106, 10.759, -0.294], [-3.106, 5.38, -0.294], [-1.553, 8.069, -0.294], [-1.553, 2.69, -0.294], [0.0, 5.38, -0.294], [0.0, 0.0, -0.294], [1.553, 2.69, -0.294], [1.553, 0.897, 0.294], [-6.212, 8.966, 0.294], [-4.659, 11.656, 0.294], [-4.659, 6.276, 0.294], [-3.106, 8.966, 0.294], [-3.106, 3.586, 0.294], [-1.553, 6.276, 0.294], [3.106, 3.586, 0.294], [0.0, 3.586, 0.294], [1.553, 0.897, 2.193], [-6.212, 8.966, 2.193], [-4.659, 11.656, 2.193], [-4.659, 6.276, 2.193], [-3.106, 8.966, 2.193], [-3.106, 3.586, 2.193], [-1.553, 6.276, 2.193], [3.106, 3.586, 2.193], [0.0, 3.586, 2.193], [-6.212, 10.759, 2.781], [-4.659, 8.069, 2.781], [-3.106, 10.759, 2.781], [-3.106, 5.38, 2.781], [-1.553, 8.069, 2.781], [-1.553, 2.69, 2.781], [0.0, 5.38, 2.781], [0.0, 0.0, 2.781], [1.553, 2.69, 2.781], [-6.21, 10.756, 4.683], [-4.66, 8.068, 4.685], [-3.104, 10.756, 4.683], [-3.107, 5.382, 4.683], [-1.554, 8.071, 4.683], [-1.551, 2.689, 4.681], [0.0, 5.38, 4.68], [0.001, -0.002, 4.68], [1.554, 2.691, 4.681], [1.556, 0.894, 5.259], [-6.211, 8.962, 5.278], [-4.655, 11.651, 5.264], [-4.661, 6.277, 5.278], [-3.108, 8.964, 5.275], [-3.106, 3.588, 5.259], [-1.554, 6.28, 5.264], [3.11, 3.584, 5.262], [0.001, 3.589, 5.262], [-1.553, 6.282, 7.164], [-4.652, 11.65, 7.164], [1.554, 0.898, 7.157], [-3.103, 3.584, 7.157], [3.111, 3.581, 7.165], [-0.0, 3.59, 7.164], [-3.11, 8.962, 7.178], [-6.211, 8.962, 7.186], [-4.661, 6.276, 7.186], [-1.553, 2.687, 7.73], [1.552, 2.688, 7.73], [-3.101, 5.377, 7.747], [-6.21, 10.762, 7.746], [-4.648, 13.439, 7.739], [-0.002, 5.391, 7.738], [-1.56, 8.072, 7.771], [-3.106, 10.749, 7.772], [-4.657, 8.068, 7.789], [-3.077, 5.364, 9.644], [-6.208, 10.788, 9.644], [-1.547, 2.676, 9.637], [1.547, 2.696, 9.636], [-9.302, 10.752, 9.645], [0.004, 5.392, 9.644], [-3.114, 10.756, 9.681], [-1.558, 8.059, 9.68], [-4.664, 8.063, 9.702], [1.547, 0.916, 10.194], [-3.09, 3.567, 10.193], [3.113, 3.574, 10.156], [-0.004, 3.595, 10.156], [-6.22, 8.981, 10.218], [-4.648, 6.256, 10.218], [-4.654, 11.653, 10.222], [-1.55, 6.277, 10.222], [-3.106, 8.962, 10.286], [-4.374, 5.674, 12.292], [-6.573, 9.513, 12.293], [1.685, 6.054, 12.341], [1.418, 1.108, 12.343], [3.268, 3.261, 12.3], [-0.18, 3.884, 12.301], [-4.668, 11.618, 12.392], [-1.595, 6.268, 12.392], [-3.121, 8.946, 12.46], [1.543, 3.565, 14.382], [-0.789, 2.225, 14.369], [-4.974, 9.486, 14.445], [-3.579, 7.068, 14.438], [-2.668, 10.817, 14.449], [-1.275, 8.401, 14.46], [0.136, 5.997, 14.567], [-8.703, 10.548, 14.572], [-2.189, 4.66, 14.578], [-6.366, 11.894, 14.574], [3.396, 3.046, 16.558], [-6.838, 10.01, 16.586], [-4.055, 5.189, 16.585], [-0.309, 4.085, 16.558], [-3.121, 8.941, 16.579], [1.066, 1.699, 16.61], [-4.513, 11.364, 16.66], [-1.72, 6.525, 16.66], [2.019, 5.431, 16.61], [-5.449, 7.597, 16.549], [-8.711, 10.567, 18.699], [-4.978, 9.471, 18.683], [-2.18, 4.632, 18.698], [1.544, 3.562, 18.685], [-1.254, 8.412, 18.687], [-0.786, 2.218, 18.686], [-6.382, 11.908, 18.698], [-3.588, 7.058, 18.687], [0.15, 5.98, 18.698], [-2.644, 10.824, 18.685], [3.406, 3.03, 20.785], [-6.841, 10.014, 20.778], [-4.046, 5.177, 20.783], [-0.322, 4.095, 20.783], [-3.116, 8.943, 20.779], [1.08, 1.682, 20.795], [-4.514, 11.363, 20.778], [-1.714, 6.524, 20.786], [2.005, 5.442, 20.787], [-5.443, 7.595, 20.787], [-8.708, 10.547, 22.883], [-4.986, 9.482, 22.878], [-2.194, 4.633, 22.884], [1.536, 3.564, 22.89], [-1.25, 8.402, 22.887], [-0.798, 2.214, 22.88], [-6.376, 11.897, 22.884], [-3.584, 7.061, 22.879], [0.144, 5.972, 22.888], [-2.654, 10.816, 22.875]]}}], "run_times": ["structure search with the learned potential PET-MAD, 3 runs (76 to 241 atoms): 425 to 1,225 s each on 16 vCPUs (AMD EPYC, Intel Xeon).", "r²SCAN relaxation in our DFT code (241 atoms): 587 s on 16 vCPUs (Intel Xeon).", "r²SCAN single point in our DFT code (241 atoms): 2,313 s on 16 vCPUs (Intel Xeon)."]}